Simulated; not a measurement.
{"material": "amorphous Sb₂₁In₂₀Ge₆Se₅₃", "nominal_atomic_percent": {"Ge": 6.0, "In": 20.0, "Sb": 21.0, "Se": 53.0}, "how_its_cells_were_made": "A learned potential (a NEP) cooled 6 melts of about 100 atoms (starting temperature 1200 K) at 0.7 to 2.1 K/ps, under 0.3 GPa, and another, PET-MAD, annealed them. VASP, in r²SCAN+rVV10 without spin, then relaxed each glass's atoms and volume at 0 K. The melts were cooled under a load, which was chosen to bring six trial glasses near their measured densities. So fast a quench leaves more disorder than a real glass has, and the composition may really crystallise or unmix.", "remarks": ["Some of these results are doubtful; see the notes after them."], "cell": "Number 1 of 5. One cell's values scatter about the glass's.", "atoms_in_the_cell": {"Ge": 6, "In": 20, "Sb": 20, "Se": 52}, "structure": {"method": "A learned potential's quench, last relaxed in r²SCAN+rVV10 by our DFT code.", "cubic_cell_side_angstrom": 14.226, "positions_angstrom": {"Ge": [[1.88, 5.5, 4.03], [1.54, 7.09, 1.06], [8.03, 7.82, 7.2], [8.11, 12.2, 11.33], [14.19, 5.0, 11.73], [3.07, 12.43, 9.69]], "In": [[8.07, 2.07, 8.41], [2.56, 5.16, 11.33], [0.62, 10.89, 1.01], [11.91, 0.82, 6.99], [7.65, 12.79, 0.93], [13.59, 10.81, 7.71], [9.58, 6.72, 0.95], [10.96, 10.62, 1.44], [0.29, 3.43, 8.32], [8.65, 9.05, 3.74], [0.63, 13.37, 4.62], [0.66, 7.13, 8.46], [12.81, 11.45, 11.87], [14.06, 0.32, 10.09], [9.46, 2.88, 1.3], [2.01, 9.31, 11.72], [5.91, 13.86, 7.51], [5.45, 1.5, 10.85], [5.26, 9.03, 14.19], [2.33, 14.13, 12.96]], "Sb": [[5.44, 9.81, 9.24], [10.12, 12.33, 8.6], [6.08, 2.95, 5.04], [7.61, 7.88, 12.11], [11.25, 14.12, 0.21], [11.08, 2.87, 5.12], [3.61, 1.93, 3.9], [4.1, 11.65, 1.67], [8.45, 10.33, 6.44], [9.4, 4.31, 11.88], [7.58, 5.75, 10.17], [3.55, 13.93, 5.77], [0.46, 8.89, 4.69], [4.19, 2.94, 0.01], [11.12, 14.06, 3.18], [9.84, 7.22, 9.06], [10.95, 4.62, 8.62], [13.2, 3.95, 1.44], [5.27, 12.29, 4.19], [5.81, 6.46, 4.05]], "Se": [[10.1, 7.41, 12.69], [6.71, 4.34, 2.9], [2.29, 9.02, 9.17], [3.23, 7.27, 12.84], [3.33, 5.61, 2.15], [5.43, 2.25, 8.29], [3.3, 11.57, 12.07], [8.46, 14.22, 6.87], [1.49, 10.9, 6.01], [5.03, 0.61, 13.36], [8.76, 0.59, 14.05], [9.1, 1.55, 3.59], [14.04, 6.22, 3.16], [12.83, 4.74, 6.78], [4.84, 4.01, 11.86], [13.15, 6.68, 10.37], [13.08, 8.32, 6.85], [0.51, 12.0, 9.75], [11.63, 2.47, 13.97], [6.03, 13.12, 10.09], [13.83, 13.79, 12.68], [11.29, 0.34, 9.57], [11.65, 10.37, 9.74], [8.98, 11.73, 2.85], [8.24, 1.96, 11.0], [2.0, 13.16, 1.33], [10.53, 11.23, 13.23], [1.73, 3.36, 5.06], [2.36, 7.28, 5.58], [7.96, 9.79, 10.25], [5.97, 10.99, 6.9], [13.04, 11.64, 2.67], [2.34, 5.02, 8.64], [14.03, 9.49, 13.17], [5.63, 13.97, 2.19], [4.95, 5.01, 6.06], [8.34, 6.66, 5.11], [2.35, 9.34, 2.21], [12.99, 1.66, 3.54], [13.32, 2.97, 10.64], [11.75, 12.37, 6.44], [2.65, 0.62, 10.38], [1.72, 2.44, 13.83], [7.94, 4.46, 14.04], [10.89, 4.88, 2.44], [0.33, 0.98, 7.45], [5.74, 7.57, 7.97], [9.0, 3.98, 6.97], [6.77, 11.38, 13.24], [7.31, 7.93, 1.71], [13.09, 5.76, 13.69], [11.01, 8.36, 2.65]]}}, "density": {"method": "The volume that VASP's r²SCAN+rVV10 gave after the learned potential's quench.", "known_error": "It was about 4% under the measured density in 32 chalcogenide glasses and films.", "g_per_cm3": 5.35}, "thermal_conductivity": {"method": "Calculated by the harmonic theory of Allen and Feldman, in r²SCAN+rVV10 without spin, by our plane-wave PAW DFT code. That relaxed the cell's atoms again at its volume, to 0.003 eV/Å, and found its force constants by perturbation theory, at 300 eV and Γ. They were interpolated to 4×4×4 wavevectors, with the long-ranged forces of the Born charges. A mode's diffusivity sums its couplings to the others by the heat flux, and we gave that sum's delta function a Gaussian's standard deviation of 0.38 meV, which is four spacings of the lower half of the modes. The modes have Bose–Einstein statistics, and the structure is frozen at every temperature. Anharmonicity, the long free paths of sound waves, any electrons' heat and a film's interfaces are left out.", "known_error": "It usually reads low, and it failed its check on changes. For about 35 chalcogenide glasses and films at room temperature, it gave a median of about 0.75 of the measured value, and 0.6 to 1.15 for eight in ten. Most bulk selenides read about 0.7, as did Ge₂Sb₂Te₅, the best-measured film, while one laboratory's films and two Te-rich glasses mostly read high. It followed the changes among bulk Ge–Ga–Se glasses, but among like tellurides it did worse than assuming none. Other temperatures are unchecked, and many such glasses soften or crystallise below 600 K.", "at_300_k_w_per_m_k": 0.199, "along_x_y_and_z_at_300_k_w_per_m_k": [0.168, 0.23, 0.198], "by_temperature_w_per_m_k": {"100 K": 0.177, "150 K": 0.19, "200 K": 0.195, "250 K": 0.197, "300 K": 0.199, "400 K": 0.2, "500 K": 0.201, "600 K": 0.201}}, "dielectric_response": {"method": "Perturbation theory in r²SCAN+rVV10 by our DFT code, on one shifted k-point, with the ions' part from the harmonic modes at Γ. One soft mode can dominate that part in a cell.", "known_error": "These weren't checked against measurements, and defect levels in a quenched cell's gap can inflate them. In 99 chalcogenide cells the electronic constant was a median 6% above that of a method in VASP, and the static one 9%. In this cell, the program warned that the k-points may be too few for this response.", "electronic_dielectric_constant": 11.3, "static_dielectric_constant": 26.0, "mean_born_charges_e": {"Ge": 2.42, "In": 3.11, "Sb": 2.13, "Se": -2.29}}, "notes_on_the_results": {"remarks": ["3 of the 6 melts showed Bragg peaks at first, and ended amorphous only when cooled again, faster.", "1 of the 6 melts ended with crystallites or stacked layers, and is left out."]}, "run_times": ["r²SCAN+rVV10 relaxation, perturbation theory with a field and Allen–Feldman sums in our DFT code (98 atoms): 967 s on 16 vCPUs (AMD EPYC)."]}